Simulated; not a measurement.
{"molecule": "Cr(PF3)3", "what": "How tris(trifluorophosphine)chromium ionises, takes up an electron and breaks into ions, in the gas", "formula": "CrF9P3", "ligands": {"PF3": "trifluorophosphine"}, "about": "Each species is calculated as one molecule in vacuum, in its lowest form found. Molecules are chosen to fill series, and some have never been made.", "series": ["The ions of M(PF3)3, in the gas", "The ions of Cr(PF3)ₙ, in the gas", "Ions by the loss of PF3 from M(PF3)3, in the gas", "Ions by the loss of PF3 from Cr(PF3)ₙ, in the gas"], "method": {"program": "PySCF 2.15.1, with density fitting. Our own code converges most of its orbitals, by direct minimisation, moves the atoms, and does some of its sums in a faster order.", "structures": "Relaxed in ωB97X-D3(BJ) and def2-TZVP (def2-SVP on C and H past 12 atoms), with core potentials beyond Kr, and with diffuse s and p functions for an anion. Differences of its forces gave the harmonic vibrations. Hirshfeld's charges and spins rest on spherical, spin-restricted Hartree–Fock atoms in their ground configurations, with fractional fillings.", "search": "A neutral's shapes, conformers and spins were searched with the learned potential OrbMol-v2, and then with DFT. Each ion was relaxed in its likely spins, first in def2-SVP, from the neutral's structure, from forms that the potential proposed and, with up to 8 atoms, from stretched and bent ones. It's the lowest form that any start reached, even if its bonds changed. Other isomers weren't searched for, and may lie lower.", "energies": "Differences of single points on those structures, with all electrons and scalar relativity (X2C), in x2c-TZVPPall with diffuse s, p and d functions (on H, x2c-TZVPall with a diffuse s). Each electronic state is the lowest found in ωB97X-D3(BJ), and the other methods start from it. Open shells are unrestricted, and so is a singlet where that was found to lower it. The main method is ωB97M-V, whose VV10 term is added after convergence, and B2GP-PLYP is a double hybrid. Each species has the spin that is lowest in ωB97M-V, unless all three other functionals put another lower. PBE0, and r²SCAN more so, tend to spread a hole or an extra electron too widely, which makes such ions too stable. An anion counts only if it holds its electron, in ωB97M-V and at its own structure, since the energy of one that doesn't depends on the basis.", "shared_terms": "Every method's value includes the same spin–orbit shift, from two-component X2C with Boettger's screening, in a split-valence basis, with 30% exact and 70% non-collinear Slater exchange, whose spin part is scaled where a transition metal's spin would otherwise change. In tests that scaling itself lowered a state by up to 0.14 eV (2% of an ionisation energy), and which states had it isn't recorded. The shift can also miss much of a degenerate level's lowering, which matters most in small radicals of heavy metals. Adiabatic values and thresholds are for 0 K, with the same unscaled zero-point energies. Vertical ones have none. An affinity is positive where the anion lies below the neutral.", "neutrals_whose_search_was_refined_in_PBE0-D3(BJ)_in_dft": ["Cr(PF3)3", "Cr(PF3)2", "PF3"]}, "checks_against_measurements": ["On 24 measured vertical ionisation energies of transition metals' compounds (d⁰ and d¹⁰ halides and oxides, metallocenes and two carbonyls), ωB97M-V is off by a mean of 0.22 eV (2.3%), which passes the limit of 5% that was set beforehand, as do its trends. It had no case like this one, so this counts as unchecked.", "On 23 measured adiabatic ionisation energies of transition metals' compounds (small oxides, carbonyls, Cp compounds and three monofluorides), ωB97M-V is off by a mean of 0.22 eV (2.9%), which passes the limit of 5% that was set beforehand, as do its trends. It had no case like this one, so this counts as unchecked.", "On 36 measured adiabatic electron affinities of transition metals' compounds (mostly oxides and carbonyls, with only two halides), ωB97M-V is off by a mean of 0.20 eV (9.8%), which passes the limit of 12% that was set beforehand, as do its trends. It had no case like this one, so this counts as unchecked.", "On 14 measured vertical detachment energies (two thirds of them of metal halides' closed-shell anions), ωB97M-V is off by a mean of 0.13 eV (2.7%), but that is too few to judge. It gave no value for 1 more. Its mean signed error is -2.0%, and its largest is 0.22 eV. Its differences between related molecules are 17% off, and 5 of the 5 that are clearly not zero have the right sign. The other methods' mean errors are PBE0-D3(BJ) 11.1% on 14, r²SCAN-D4 15.0% on 14, B2GP-PLYP-D3(BJ) 5.4% on 14, CCSD(T) 1.2% on 14.", "On 16 measured thresholds of dissociative ionisation (of halomethanes, three hydrides and three carbonyls), ωB97M-V is off by a mean of 0.25 eV (2.1%), which passes the limit of 3% that was set beforehand, as do its trends. It had no case like this one, so this counts as unchecked.", "Vertical affinities and the other thresholds have no check of their own."], "check_of_the_search": "120 of these molecules, of up to 25 atoms, were drawn at random and calculated again from other starts, with twice the search. Of 63 main-group ones, 59 kept their ionisation energies and adiabatic affinity within 0.05 eV (about 0.5% of an ionisation energy), and in 1 a value changed by over 0.2 eV or only one search found the ion. Of 57 with a transition metal, 54 kept their ionisation energies and adiabatic affinity within 0.05 eV (about 0.5% of an ionisation energy), and in none a value changed by over 0.2 eV or only one search found the ion.", "check_in_a_second_code": "Psi4 1.11 repeated ωB97M-V's single points for 56 small molecules drawn at random, from its own first guess and with no search for the electronic state. Of 99 adiabatic ionisation energies and affinities, 88 agree within 0.02 eV (about 0.2% of an ionisation energy, or 1% of an affinity), and 9 differ by over 0.1 eV. In 8 of those Psi4's total energies are the higher, as they would be if it stopped in a higher state. The median difference is 0.3 meV. ", "doubts": ["Some of these results are doubtful; see the notes after them."], "ionisation": {"vertical_ionisation_energy": {"eV": {"ωB97M-V": 7.02, "PBE0-D3(BJ)": 7.19, "r²SCAN-D4": 7.33, "B2GP-PLYP-D3(BJ)": 7.12}, "agreement": "They agree on its sign, and span 0.31 eV (4% of ωB97M-V's).", "of_which_eV": {"spin–orbit": 0.0}}, "adiabatic_ionisation_energy": {"eV": {"ωB97M-V": 5.81, "PBE0-D3(BJ)": 6.02, "r²SCAN-D4": 6.33, "B2GP-PLYP-D3(BJ)": 5.87}, "agreement": "They agree on its sign, and span 0.52 eV (9% of ωB97M-V's).", "of_which_eV": {"zero-point": 0.01, "spin–orbit": 0.0}}, "the_ion's_relaxation_from_the_neutral's_structure_in_ωB97M-V_eV": -1.21, "the_orbital_that_is_emptied_in_ωB97M-V": {"percent_on": {"Cr 3d": 58, "P 3p": 24, "F 2p": 9, "beyond the free atoms' filled and partly filled shells": 7}, "rms_radius_Å": 1.8, "without_that_electron_it_is_a": "sextet"}}, "attachment": {"vertical_electron_affinity": {"eV": {"ωB97M-V": 1.34, "PBE0-D3(BJ)": 1.5, "r²SCAN-D4": 1.6, "B2GP-PLYP-D3(BJ)": 1.46}, "agreement": "They agree on its sign, and span 0.26 eV (19% of ωB97M-V's).", "of_which_eV": {"spin–orbit": 0.0}}, "adiabatic_electron_affinity": {"eV": {"ωB97M-V": 1.73, "PBE0-D3(BJ)": 1.86, "r²SCAN-D4": 2.02, "B2GP-PLYP-D3(BJ)": 1.9}, "agreement": "They agree on its sign, and span 0.29 eV (17% of ωB97M-V's).", "of_which_eV": {"zero-point": 0.03, "spin–orbit": 0.0}}, "anion's_vertical_detachment_energy": {"eV": {"ωB97M-V": 2.11, "PBE0-D3(BJ)": 2.26, "r²SCAN-D4": 2.35, "B2GP-PLYP-D3(BJ)": 2.25}, "agreement": "They agree on its sign, and span 0.24 eV (11% of ωB97M-V's).", "of_which_eV": {"spin–orbit": 0.0}}, "the_ion's_relaxation_from_the_neutral's_structure_in_ωB97M-V_eV": -0.35, "the_extra_electron's_orbital_in_the_relaxed_anion_in_ωB97M-V": {"percent_on": {"P 3p": 56, "F 2p": 10, "beyond the free atoms' filled and partly filled shells": 29}, "rms_radius_Å": 2.3, "without_that_electron_it_is_a": "quintet"}}, "breaking": {"a_threshold_is": "The least energy that an electron has to bring, for two parts at rest in their lowest forms. An ion can appear later than that, since no barrier or rate of breaking is calculated, and attachment happens only at the molecule's resonances, which aren't calculated either. A negative threshold means that the step gives out energy. To break a bond into neutrals or an ion pair, an electron usually has to excite the molecule first, which can take several eV more than the energy given. Only the breaks that are listed were calculated, and another, such as one within a ligand or the loss of H2 or HX, may need less.", "breaks": [{"parts": [{"species": "Cr(PF3)2", "name": "bis(trifluorophosphine)chromium", "spins": {"Cr(PF3)2": "quintet", "Cr(PF3)2⁺": "sextet", "Cr(PF3)2⁻": "sextet"}, "in_ωB97M-V_eV": {"adiabatic ionisation energy": 5.46, "adiabatic electron affinity": 1.33}}, {"species": "PF3", "name": "phosphorus trifluoride", "spins": {"PF3": "singlet", "PF3⁺": "doublet", "PF3⁻": "doublet"}, "in_ωB97M-V_eV": {"adiabatic ionisation energy": 11.4, "adiabatic electron affinity": -0.36}}], "thresholds": [{"bond dissociation energy at 0 K": "Cr(PF3)3 → Cr(PF3)2 + PF3", "eV": {"ωB97M-V": 0.94, "PBE0-D3(BJ)": 1.17, "r²SCAN-D4": 1.32, "B2GP-PLYP-D3(BJ)": 1.22}, "agreement": "They agree on its sign, and span 0.38 eV (40% of ωB97M-V's).", "of_which_eV": {"zero-point": -0.05, "spin–orbit": 0.0}}, {"dissociative ionisation": "e⁻ + Cr(PF3)3 → Cr(PF3)2⁺ + PF3 + 2 e⁻", "eV": {"ωB97M-V": 6.4, "PBE0-D3(BJ)": 6.69, "r²SCAN-D4": 7.09, "B2GP-PLYP-D3(BJ)": 6.48}, "agreement": "They agree on its sign, and span 0.69 eV (11% of ωB97M-V's).", "of_which_eV": {"zero-point": -0.04, "spin–orbit": 0.0}, "dissociation_energy_of_Cr(PF3)3⁺_into_these_in_ωB97M-V_eV": 0.59}, {"dissociative ionisation": "e⁻ + Cr(PF3)3 → Cr(PF3)2 + PF3⁺ + 2 e⁻", "eV": {"ωB97M-V": 12.34, "PBE0-D3(BJ)": 12.35, "r²SCAN-D4": 12.34, "B2GP-PLYP-D3(BJ)": 12.47}, "agreement": "They agree on its sign, and span 0.13 eV (1% of ωB97M-V's).", "of_which_eV": {"zero-point": -0.02, "spin–orbit": 0.0}, "dissociation_energy_of_Cr(PF3)3⁺_into_these_in_ωB97M-V_eV": 6.53}, {"dissociative attachment": "e⁻ + Cr(PF3)3 → Cr(PF3)2⁻ + PF3", "eV": {"ωB97M-V": -0.38, "PBE0-D3(BJ)": -0.33, "r²SCAN-D4": -0.32, "B2GP-PLYP-D3(BJ)": -0.2}, "agreement": "They agree on its sign, and span 0.18 eV (47% of ωB97M-V's).", "of_which_eV": {"zero-point": -0.09, "spin–orbit": 0.0}, "dissociation_energy_of_Cr(PF3)3⁻_into_these_in_ωB97M-V_eV": 1.34}, {"dissociative attachment": "e⁻ + Cr(PF3)3 → Cr(PF3)2 + PF3⁻", "eV": {"ωB97M-V": 1.31, "PBE0-D3(BJ)": 1.38, "r²SCAN-D4": 1.49, "B2GP-PLYP-D3(BJ)": 1.56}, "agreement": "They agree on its sign, and span 0.25 eV (19% of ωB97M-V's).", "of_which_eV": {"zero-point": -0.14, "spin–orbit": 0.0}, "dissociation_energy_of_Cr(PF3)3⁻_into_these_in_ωB97M-V_eV": 3.03}, {"ion pair": "e⁻ + Cr(PF3)3 → Cr(PF3)2⁺ + PF3⁻ + e⁻", "eV": {"ωB97M-V": 6.77, "PBE0-D3(BJ)": 6.89, "r²SCAN-D4": 7.26, "B2GP-PLYP-D3(BJ)": 6.82}, "agreement": "They agree on its sign, and span 0.49 eV (7% of ωB97M-V's).", "of_which_eV": {"zero-point": -0.12, "spin–orbit": 0.0}}]}], "notes": ["In ωB97M-V the lowest dissociative ionisation here is e⁻ + Cr(PF3)3 → Cr(PF3)2⁺ + PF3 + 2 e⁻, at 6.40 eV. It's the lowest in the other methods too.", "In ωB97M-V the lowest dissociative attachment here is e⁻ + Cr(PF3)3 → Cr(PF3)2⁻ + PF3, at -0.38 eV. It's the lowest in the other methods too."]}, "structures": [{"species": "Cr(PF3)3", "spin": "quintet", "⟨S²⟩_in_ωB97M-V": 6.08, "spins_relaxed": ["singlet", "triplet", "quintet"], "electronic_energies_of_other_low_spins_over_this_one_eV": {"singlet": {"ωB97M-V": 0.14, "PBE0-D3(BJ)": 0.37, "r²SCAN-D4": -0.01, "B2GP-PLYP-D3(BJ)": -0.83}}, "in_ωB97X-D3(BJ)": {"parts": [{"part": "Cr", "count": 1, "Hirshfeld_charge_e": 0.11, "Hirshfeld_spin": 3.63}, {"part": "PF3", "count": 1, "distances_Å": {"Cr–P": 2.243}, "Hirshfeld_charge_e": -0.09, "Hirshfeld_spin": 0.04}, {"part": "PF3", "count": 2, "distances_Å": {"Cr–P": 2.295}, "Hirshfeld_charge_e": -0.01, "Hirshfeld_spin": 0.16}], "angles_degrees": {"P–Cr–P": [96, 97, 165]}, "zero_point_energy_eV": 0.84, "atoms_Å": "Cr 0.000 0.000 0.000; F 2.224 2.432 -0.809; P 0.933 1.628 -1.229; F 1.370 1.483 -2.739; F -0.055 2.837 -1.393; F 0.194 0.383 3.474; P 0.556 0.904 2.034; F 0.077 2.378 2.248; F 2.094 1.063 2.277; F -1.989 -0.180 -2.603; P -1.060 -1.083 -1.727; F -0.102 -1.656 -2.822; F -2.025 -2.324 -1.653"}}, {"species": "Cr(PF3)3⁺", "spin": "sextet", "⟨S²⟩_in_ωB97M-V": 8.76, "spins_relaxed": ["doublet", "quartet", "sextet"], "starts_relaxed": {"by the learned potential": 34, "by DFT": 7}, "in_ωB97X-D3(BJ)": {"parts": [{"part": "Cr", "count": 1, "Hirshfeld_charge_e": 0.27, "Hirshfeld_spin": 4.5}, {"part": "PF3", "count": 3, "distances_Å": {"Cr–P": 2.502}, "Hirshfeld_charge_e": 0.24, "Hirshfeld_spin": 0.17}], "angles_degrees": {"P–Cr–P": [119, 120, 121]}, "zero_point_energy_eV": 0.85, "atoms_Å": "Cr 0.000 0.000 0.000; F 2.178 2.661 -0.664; P 1.172 1.731 -1.375; F 2.027 1.217 -2.552; F 0.262 2.758 -2.079; F -0.511 -1.106 3.274; P 0.242 -0.010 2.490; F -0.220 1.260 3.234; F 1.674 -0.184 3.036; F -2.100 -1.408 -2.426; P -1.445 -1.741 -1.069; F -0.749 -3.080 -1.388; F -2.670 -2.218 -0.260"}}, {"species": "Cr(PF3)3⁻", "spin": "sextet", "⟨S²⟩_in_ωB97M-V": 8.81, "spins_relaxed": ["doublet", "quartet", "sextet"], "electronic_energies_of_other_low_spins_over_this_one_eV": {"doublet": {"ωB97M-V": 0.03, "PBE0-D3(BJ)": 0.21, "r²SCAN-D4": -0.1, "B2GP-PLYP-D3(BJ)": -0.05}, "quartet": {"ωB97M-V": 0.17, "PBE0-D3(BJ)": 0.26, "r²SCAN-D4": 0.14, "B2GP-PLYP-D3(BJ)": 0.24}}, "starts_relaxed": {"by the learned potential": 45, "by DFT": 7}, "in_ωB97X-D3(BJ)": {"parts": [{"part": "Cr", "count": 1, "Hirshfeld_charge_e": -0.1, "Hirshfeld_spin": 3.81}, {"part": "PF3", "count": 1, "distances_Å": {"Cr–P": 2.196}, "Hirshfeld_charge_e": -0.3, "Hirshfeld_spin": 0.24}, {"part": "PF3", "count": 1, "distances_Å": {"Cr–P": 2.228}, "Hirshfeld_charge_e": -0.29, "Hirshfeld_spin": 0.49}, {"part": "PF3", "count": 1, "distances_Å": {"Cr–P": 2.218}, "Hirshfeld_charge_e": -0.3, "Hirshfeld_spin": 0.46}], "angles_degrees": {"P–Cr–P": [98, 100, 161]}, "zero_point_energy_eV": 0.812, "atoms_Å": "Cr 0.000 0.000 0.000; F 2.366 2.280 -0.776; P 1.088 1.437 -1.255; F 1.762 1.052 -2.655; F 0.299 2.707 -1.813; F 0.116 0.099 3.411; P 0.534 0.772 2.020; F 0.114 2.247 2.471; F 2.068 0.957 2.405; F -2.038 -0.288 -2.617; P -1.056 -1.072 -1.630; F -0.210 -1.747 -2.799; F -2.049 -2.317 -1.445"}}], "notes_on_the_results": {"doubts": ["The methods disagree on the spin of Cr(PF3)3: the singlet is lower in B2GP-PLYP-D3(BJ), by up to 0.83 eV. The relaxed Cr(PF3)3 is taken as the quintet in every method.", "The methods disagree on the spin of Cr(PF3)3⁻: the doublet is lower in r²SCAN-D4 and B2GP-PLYP-D3(BJ), by up to 0.10 eV. The relaxed Cr(PF3)3⁻ is taken as the sextet in every method.", "In the reference determinant of B2GP-PLYP-D3(BJ), Cr(PF3)2 is a mixture of spins (⟨S²⟩ is 6.56, against 6.00 for a pure quintet), which makes B2GP-PLYP-D3(BJ) less sure."]}, "run_times": ["ωB97X-D3(BJ) relaxations of a neutral species, with its vibrations, and its single points in four functionals and with spin–orbit coupling, and its ions at that structure, its Hartree–Fock orbitals and its dipole in small fields, in PySCF (13 atoms): 6,135 s on 16 vCPUs (AMD EPYC).", "search over the ions' shapes, conformers and spins, with the learned potential OrbMol-v2, 3 runs (4 to 13 atoms): 19 to 67 s each on 4 vCPUs (AMD EPYC).", "ωB97X-D3(BJ) relaxations of a cation, with its vibrations, and its single points in four functionals and with spin–orbit coupling, in PySCF (13 atoms): 4,954 s on 16 vCPUs (AMD EPYC).", "ωB97X-D3(BJ) relaxations of an anion, with its vibrations, and its single points in four functionals and with spin–orbit coupling, in PySCF (13 atoms): 6,174 s on 16 vCPUs (AMD EPYC).", "ωB97X-D3(BJ) relaxations of a neutral species, with its vibrations, and its single points in four functionals and with spin–orbit coupling, and its ions at that structure, its Hartree–Fock orbitals and its dipole in small fields, in PySCF (9 atoms): 2,433 s on 8 vCPUs (AMD EPYC).", "ωB97X-D3(BJ) relaxations of a cation, with its vibrations, and its single points in four functionals and with spin–orbit coupling, in PySCF (9 atoms): 1,439 s on 8 vCPUs (AMD EPYC).", "ωB97X-D3(BJ) relaxations of an anion, with its vibrations, and its single points in four functionals and with spin–orbit coupling, in PySCF (9 atoms): 4,013 s on 8 vCPUs (AMD EPYC).", "ωB97X-D3(BJ) relaxations of a neutral species, with its vibrations, and its single points in four functionals and with spin–orbit coupling, and its ions at that structure, its Hartree–Fock orbitals and its dipole in small fields, in PySCF (4 atoms): 63 s on 4 vCPUs (AMD EPYC).", "ωB97X-D3(BJ) relaxations of a cation, with its vibrations, and its single points in four functionals and with spin–orbit coupling, in PySCF (4 atoms): 135 s on 4 vCPUs (AMD EPYC).", "ωB97X-D3(BJ) relaxations of an anion, with its vibrations, and its single points in four functionals and with spin–orbit coupling, in PySCF (4 atoms): 226 s on 4 vCPUs (AMD EPYC)."]}